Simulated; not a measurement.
{"formula": "CuBSe2", "space_group": "I-42d", "property": "point defect", "of": {"defect": "As on Se's site"}, "method": {"name": "r²SCAN supercell at one k-point, searched from several starting structures in PBEsol, corrected for its size, and set against HSE06's band edges", "program": "VASP 6.6.1, with our DFT code for the band edges and the permittivity, and pydefect 0.10.1 for the correction", "known_error": "Twenty-four acceptors' levels were 0.26 eV from measured ones on average, and mostly too deep; formation energies were 0.5 eV off for Schottky and Frenkel pairs, nearly all in halides, and a like calculation of neutral oxygen vacancies was 0.8 eV off."}, "notes": ["Charges from +1 to −1 were calculated, in a supercell of 48 atoms whose images lie 9.7 Å apart. There, at one mean-value k-point, away from Γ, VASP relaxed six defect structures with PBEsol, and then, with r²SCAN, the best at each charge that the defect held. A relaxation stops, often at its first step in the second functional, once it is predicted to gain under 4 meV more in the first or 8 meV in the second, and that gain is counted. One that runs out of steps may have up to 50 meV left. The size correction (after Kumagai and Oba) uses a static permittivity of 9.9.", "The remaining notes are on the crystal's structure and ground state.", "r²SCAN puts Cu's and Ag's filled d levels too high, so such a compound's gap is typically 0.6 to 1.1 eV too narrow, and can close."], "caution": "Some of these results are doubtful; see the notes after them.", "structure": {"cell": {"a": 5.287, "c": 9.67}, "sites": [["Cu", "4a", 0, 0, 0], ["B", "4b", 0, 0, 0.5], ["Se", "8d", 0.2963, 0.25, 0.125]], "relaxed_in": "r²SCAN", "starting_structure": "a calculated one from the Materials Project"}, "values": {"host_band_gap_eV": 2.39, "stable_charges": [0, -1], "transition_levels": [{"charges": "0/-1", "above_valence_band_eV": 0.8, "below_conduction_band_eV": 1.59}], "formation_energy_with_fermi_level_at_valence_band_top_eV": {"0": 0.77, "-1": 1.57}, "formation_energy_with_fermi_level_in_mid_gap_eV": 0.38, "growth_for_these_energies": {"favours_the_defect": "most", "chemical_potentials_from_elements_at_0_K_eV": {"As": -0.08, "Se": -0.24}, "in_equilibrium_with": ["the phases into which the crystal would decompose, in its place", "solid Cu₃BSe₄ from Alexandria", "solid B₆As from the Materials Project", "solid CuAsSe from the Materials Project"]}, "unpaired_electrons": {"0": 1, "-1": 0}}, "ground_state": {"method": "r²SCAN", "program": "our DFT code", "energy_above_hull_meV_per_atom": 42, "magnetic_order": "none"}, "notes_on_the_results": {"notes": ["Aligned by the mean electrostatic potential, HSE06's valence-band top lies 0.58 eV below r²SCAN's, and its conduction-band bottom 0.10 eV above r²SCAN's, whose gap is 1.72 eV with the supercell's settings. Unless it is said below, a deep level stays put while those edges move, so its depth changes by that edge's shift.", "At a charge of −1, it has 2 B at 2.05 Å and 2 Cu at 2.32 Å, where Se had 2 B at 2.09 Å and 2 Cu at 2.38 Å. At a charge of 0, with one unpaired electron and 55% of the atoms' spin on one As and two Cu, it has 2 B at 2.07 Å and 2 Cu at 2.34 Å, where Se had 2 B at 2.09 Å and 2 Cu at 2.38 Å.", "These energies put the crystal 42 meV per atom above its competing phases of other formulas, so it is taken as level with them, which narrows the chemical potentials' range or fixes them.", "The following capture's numbers are only for information, and aren't settled, since its level may in truth be shallow. At a charge of 0 the defect can capture an electron from the conduction-band bottom, which frees 1.59 eV. The atoms then move, by 0.8 amu^½ Å in mass-weighted distance, and give 0.08 eV to phonons, so the emission peaks at 1.51 eV. Of that relaxation, 0.03 eV is the correction for the cell's size, mostly for the ions' polarisation beyond it. The motion and its forces are only those within the cell. They relax too little within the cell for the phonons' energy to be told from noise, but by a classical estimate the band is 0.16 eV wide at half its height at 300 K. As it came, that energy is 52 meV, for a Huang–Rhys factor of 1.6, which is only for information. The two states' parabolas cross 6.7 eV up, which is the classical barrier to capture without light. Any error in HSE06's gap passes into these energies.", "With the Fermi level at the valence-band top, the formation energy is 1.79 eV at a charge of +1. By these runs that charge is never stable, and in a larger cell the defect may not keep it.", "With the Fermi level less than 0.82 eV below the conduction-band bottom its energy is below zero, so it would form until it had pushed the Fermi level back.", "The depth of the level (0/−1) is nearly all the valence-band top's move to HSE06's and the size correction, so it may in truth be shallow. Only the nearest neighbours are listed, so longer bonds may be left out."]}, "run_times": {"this_property": ["Our DFT code, r²SCAN single point (8 atoms, 75 k-points): 4 s on 4 vCPUs (AMD EPYC).", "Our DFT code, HSE06 single point with band energies (8 atoms, 75 k-points, bands at 2 k-points): 17 s on 16 vCPUs (AMD EPYC).", "Our DFT code, r²SCAN single point with band energies (8 atoms, 147 k-points, bands at 4 k-points): 13 s on 4 vCPUs (AMD EPYC).", "Our DFT code, r²SCAN DFPT Γ-point phonons, permittivity and Born charges with their ground state (8 atoms, 5×5×5 k-mesh, 5×5×5 k-mesh for the density and further k-points of its own for the field's response): 31 s on 16 vCPUs (Intel Xeon).", "pydefect, finite-size charge corrections, 11 runs: 2 to 3 s each on 4 vCPUs (Intel Xeon), summing to 23 s.", "Its runs, timed or not, include those on the perfect crystal, and any on an element, but not those behind its hull of competing phases."]}}